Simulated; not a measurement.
{"formula": "FeNiAu2", "space_group": "P4mm", "property": "Bader charges", "method": {"name": "r²SCAN, with Bader's analysis of the density", "program": "our DFT code", "known_error": "In our tests on over 100 crystals, our DFT code's and VASP's mean charges of an element differed by 0.01 e in the median, and by about 0.3 e at most, in perchlorates, where our DFT code's match a calculation with all the electrons."}, "notes": ["Sites are numbered by element in the order of the structure's list, and are given only where an element's atoms differ by 0.05 e or more.", "A Bader charge is not an oxidation state: in a salt it's usually smaller, and in an alloy it also counts how the atoms share the space.", "Our own script averages the atoms' charges, and gives any maximum of the density on a bond between two like atoms of a non-metal or metalloid to those atoms.", "Electrons between the atoms, as in an electride, count as an atom's unless the density has a maximum there.", "The values leave out spin–orbit coupling.", "The remaining notes are on the crystal's structure and ground state.", "r²SCAN puts the magnetic metals Cr, Fe and Co too low in energy beside many of their compounds, so one that has been made can seem unstable, most of all where that element is among its competing phases.", "r²SCAN can give a metal moments that are too large, or that the real one lacks, and can choose the wrong order."], "values": {"mean_charges_e": {"Fe": 0.65, "Ni": -0.05, "Au": -0.3}, "charges_of_unlike_sites_e": {"Au1": -0.24, "Au2": -0.36}, "mean_basin_volumes_Å3": {"Fe": 10.6, "Ni": 11.5, "Au": 18.1}}, "structure": {"cell": {"a": 2.913, "c": 6.87}, "sites": [["Fe", "1a", 0, 0, 0], ["Ni", "1b", 0.5, 0.5, 0.1832], ["Au", "1a", 0, 0, 0.4321], ["Au", "1b", 0.5, 0.5, 0.7399]], "relaxed_in": "r²SCAN", "starting_structure": "a calculated one from the Alexandria database"}, "ground_state": {"method": "r²SCAN", "program": "our DFT code", "energy_above_hull_meV_per_atom": 78, "magnetic_order": "ferromagnetic"}, "run_times": {"this_property": ["Our DFT code, r²SCAN single point with Bader charges (4 atoms, 3,888 k-points, spin-polarised): 3.0 min on 4 vCPUs (AMD EPYC)."]}}